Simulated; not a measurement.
{"film": "amorphous Ga–Zn oxide (Ga:Zn = 5:1)", "defect": "one added H", "method": "Plane-wave PAW DFT in VASP 6.6.1, with the potentials In_d, Ga_d_GW, Zn, O and H, at 450 eV, in a periodic amorphous cell of about 72 metal atoms, made self-consistent at the one k-point (¼, ¼, ¼). Each run begins with a rough one in PBEsol, which in a charged cell gives a BRMIX warning, as it starts from neutral atoms. Every run is a single point at a structure that r²SCAN relaxed in our DFT code, in a cell that a learned potential had quenched. A defect's structure is a minimum from a search about one site. It needn't be the lowest there, nor its charge the stable one. The cell has one defect for about 100 O, and a uniform background cancels any charge. Its O are matched to the perfect film's by the least movement, which also names any vacant site, and a distance from the defect is from the nearest of that site and its H. The O K edge is the absorption of X-rays by one O's 1s electron, in the dipole approximation, as the mean of three polarisations. The cell is made self-consistent, without spin, with a whole 1s electron or half of one taken from that O and from the cell, in the meta-GGA r²SCAN or LAK. With that density held, the empty levels are found at four special k-points. A line's energy is its level, plus the cost in total energy of the whole hole in the same functional, plus one constant for each method, which puts crystalline ZnO's highest peak at 537.6 eV, the median of seven published spectra, which span 1.1 eV. Lines are Gaussians, 1 eV wide at half height, and there are no vibrations or excitations of a second electron. Everything is for 528 to 548 eV. The edge is where the cross-section first reaches 0.25 Mb, the mean energy is weighted by it, and a peak is a maximum that stands out by 3% of the highest. An initial-state shift is the depth of r²SCAN's 1s level with no hole, less the mean in the perfect cell. For that, the levels of the half of the atoms that lie furthest from the defect are aligned with the perfect cell's. The O is the hydroxyl's, or at a vacancy the one within 4 Å whose level the vacancy changes most, up or down. It's compared with the O at the same site of the perfect film. A film's spectrum would be the mean over all its O. The initial-state shifts aren't corrected for the charged defect's periodic images or background. In, Ga and Zn count as bonded to O within 2.65, 2.35 and 2.5 Å, and to H within 2.45, 2.2 and 2.25, and H to O within 1.3.", "film's_making": "The film is modelled by 8 cubic, periodic and stoichiometric cells of 174 atoms, with no surface and no hydrogen of their own. A learned potential cooled each from a melt, at 10 K/ps from 1,900 to 700 K, at no pressure. r²SCAN relaxed the cells to zero pressure, though a cube keeps a shear stress of about 1 GPa, and aged them: it put a vacancy (neutral, and +2) or a proton at each O, or a hydride beside each metal atom, relaxed, undid that and relaxed again, and kept any form that was over 0.04 eV lower with no O–O or metal–metal bond. A wider search can still find lower ones. A sputtered or ALD film isn't made so, and its structure may differ.", "known_errors": "At three sites in r²SCAN with a whole hole, a 3×3×3 mesh in place of the four k-points changed the cross-section by 1% on average, and moved the edge and peaks by at most 0.1 eV, though a faint peak can come or go. No larger cell was tried, and no second code has repeated a spectrum.", "lab_check": "Six measured peaks of crystalline β-Ga₂O₃, In₂O₃ and Mg(OH)₂ were compared with our nearest ones. On the scale that we had fixed beforehand, from the highest peaks of ZnO and MgO, r²SCAN's with a whole hole were 1.0 eV off on average, or 30% of the peaks' spacing, which misses our bar of 15%. That matched different peaks of MgO, so after seeing the spectra we set the scale here on ZnO alone. On it the miss is 0.5 eV (15%) with a whole hole in either functional, which is no fresh test. Half a hole does as well on the oxides, but gives no separate first peak in the hydroxide. The heights weren't checked, and we found no measured spectrum of a film like these or of a defect.", "series": "O K edges: added H atoms in amorphous Ga–Zn oxide (Ga:Zn = 5:1)", "cell": {"name": "cell 1, site 151", "atoms_with_no_defect": "Ga60 Zn12 O102", "side_Å": 12.77, "film's_density_g/cm³": 5.2}, "charge": "+1", "hydrogen_is": "a hydroxyl", "atoms_within_4_Å_of_the_defect_or_described_below,_by_their_numbers_in_this_cell,_xyz_in_Å": "H 174: 0.00 0.00 0.00; O 168: -0.37 0.44 0.82; O 141: 0.82 -0.46 -1.31; Zn 62: 0.56 1.34 -1.96; Ga 4: -1.50 -0.50 2.02; Ga 35: -1.23 2.12 0.82; Zn 63: 1.74 -1.72 1.41; O 157: 0.05 2.77 -0.65; Zn 66: 2.71 -0.10 -0.85; O 167: 0.20 -1.44 2.63; O 129: -0.90 -2.56 -1.40; O 121: -2.56 -1.54 0.90; Ga 3: 0.39 -1.58 -2.70; O 151: -1.31 1.28 -2.61; O 119: 3.00 -0.33 1.05; O 150: 2.41 1.86 -1.37; O 89: -2.46 1.11 2.10; Ga 54: -2.61 -2.17 -0.82; O 155: -2.52 2.38 -0.51; O 100: 2.04 2.37 1.59; O 117: 1.99 -2.99 0.00; Ga 32: 1.75 3.21 -0.01; Ga 19: 0.53 -3.62 -0.90; O 85: -0.51 3.12 2.19; Ga 48: -3.12 1.03 -2.05; O 158: -3.42 -0.80 -1.77; Ga 6: 0.94 2.27 3.12", "O": "atom 168", "is": "a hydroxyl's O", "neighbours_(and_how_many_O_each_metal_has)": "Ga at 1.89 Å (5 O), Ga at 1.90 Å (5 O); H at 1.004 Å", "from_the_defect_Å": 1.0, "in_the_perfect_film": "Ga at 1.85 Å (5 O), Ga at 1.86 Å (5 O), Zn at 1.99 Å (4 O)", "moved_from_there_Å": 0.15, "initial-state_shift_in_r²SCAN_eV": 0.21, "of_which_the_change_from_the_perfect_film_eV": 1.11, "absorption_in_the_perfect_film": {"cross-section_in_Mb_at_every_0.5_eV_from_528_eV": {"r²SCAN, whole hole": "0.00 0.00 0.00 0.00 0.00 0.00 0.02 0.07 0.15 0.26 0.44 0.66 0.80 0.88 0.90 0.88 0.84 0.76 0.72 0.83 0.91 0.88 0.92 0.90 0.73 0.60 0.54 0.48 0.43 0.42 0.45 0.47 0.47 0.46 0.40 0.35 0.32 0.31 0.32 0.34 0.36", "r²SCAN, half a hole": "0.00 0.00 0.00 0.00 0.00 0.02 0.05 0.10 0.16 0.25 0.39 0.54 0.67 0.75 0.85 0.91 0.87 0.78 0.78 0.87 0.95 0.98 1.09 1.13 0.99 0.88 0.77 0.66 0.59 0.57 0.59 0.60 0.62 0.57 0.47 0.41 0.38 0.37 0.40 0.42 0.40", "LAK, whole hole": "0.00 0.00 0.00 0.00 0.00 0.01 0.03 0.08 0.16 0.26 0.44 0.64 0.78 0.86 0.90 0.88 0.82 0.71 0.69 0.80 0.84 0.81 0.85 0.85 0.71 0.60 0.54 0.48 0.43 0.42 0.44 0.45 0.45 0.45 0.40 0.34 0.32 0.31 0.32 0.34 0.35"}, "peaks_in_eV_(and_Mb)": {"r²SCAN, whole hole": "534.9 (0.90), 539.2 (0.93), 543.7 (0.47)", "r²SCAN, half a hole": "535.5 (0.91), 539.3 (1.14), 544.0 (0.62)", "LAK, whole hole": "535.0 (0.90), 537.8 (0.85), 539.3 (0.87), 544.2 (0.45)"}, "edge_eV": {"r²SCAN, whole hole": 532.47, "r²SCAN, half a hole": 532.49, "LAK, whole hole": 532.46}, "mean_energy_eV": {"r²SCAN, whole hole": 538.98, "r²SCAN, half a hole": 539.42, "LAK, whole hole": 538.99}}, "absorption_with_the_defect": {"cross-section_in_Mb_at_every_0.5_eV_from_528_eV": {"r²SCAN, whole hole": "0.00 0.00 0.00 0.00 0.00 0.00 0.00 0.00 0.00 0.01 0.05 0.12 0.21 0.35 0.52 0.73 0.93 0.89 0.85 0.88 0.88 0.88 1.10 1.28 1.19 1.16 1.00 0.78 0.75 0.78 0.68 0.55 0.45 0.41 0.42 0.40 0.36 0.35 0.36 0.36 0.36", "r²SCAN, half a hole": "0.00 0.00 0.00 0.00 0.00 0.00 0.00 0.00 0.01 0.04 0.08 0.12 0.19 0.28 0.39 0.56 0.68 0.71 0.74 0.79 0.73 0.70 0.82 0.92 0.99 1.25 1.33 1.10 1.05 1.16 1.13 0.95 0.78 0.71 0.66 0.56 0.48 0.45 0.44 0.42 0.42", "LAK, whole hole": "0.00 0.00 0.00 0.00 0.00 0.00 0.00 0.00 0.00 0.01 0.05 0.11 0.19 0.31 0.47 0.70 0.95 0.93 0.87 0.88 0.87 0.87 1.04 1.21 1.14 1.10 0.97 0.78 0.70 0.75 0.70 0.57 0.48 0.43 0.42 0.40 0.36 0.34 0.35 0.36 0.36"}, "peaks_in_eV_(and_Mb)": {"r²SCAN, whole hole": "536.1 (0.94), 539.4 (1.28), 542.4 (0.79)", "r²SCAN, half a hole": "537.5 (0.79), 540.8 (1.36), 542.7 (1.17)", "LAK, whole hole": "536.2 (0.97), 539.5 (1.21), 542.5 (0.75)"}, "edge_eV": {"r²SCAN, whole hole": 534.18, "r²SCAN, half a hole": 534.31, "LAK, whole hole": 534.29}, "mean_energy_eV": {"r²SCAN, whole hole": 540.13, "r²SCAN, half a hole": 540.92, "LAK, whole hole": 540.17}}, "change_from_the_perfect_film_eV": {"edge": {"r²SCAN, whole hole": 1.71, "r²SCAN, half a hole": 1.83, "LAK, whole hole": 1.83}, "mean energy": {"r²SCAN, whole hole": 1.15, "r²SCAN, half a hole": 1.49, "LAK, whole hole": 1.18}}, "run_times": ["r²SCAN ground state, with core levels and field gradients, in VASP, 2 runs (174 to 175 atoms): 363 to 551 s each on 16 vCPUs (AMD EPYC, Intel Xeon).", "r²SCAN single point with a core hole, and its absorption at that density, in VASP, 2 runs (174 to 175 atoms): 1,834 to 2,042 s each on 16 vCPUs (AMD EPYC).", "r²SCAN single point with half a core hole, and its absorption at that density, in VASP, 2 runs (174 to 175 atoms): 1,734 to 2,038 s each on 16 vCPUs (Intel Xeon).", "LAK single point with a core hole, and its absorption at that density, in VASP, 2 runs (174 to 175 atoms): 1,471 to 1,900 s each on 16 vCPUs (AMD EPYC).", "LAK ground state, with core levels and field gradients, in VASP, 2 runs (174 to 175 atoms): 617 to 858 s each on 16 vCPUs (AMD EPYC, Intel Xeon)."]}